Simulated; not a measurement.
{"formula": "NiCu", "space_group": "I4_1/amd", "property": "orbital make-up of the electronic states", "method": {"name": "r²SCAN, with Löwdin's projections of the states", "program": "our DFT code", "known_error": "In our tests on 61 crystals, our DFT code and VASP agreed within 0.05 eV on a centre and 1 point on a share nine times in ten, but another choice of orbitals often changes a share by 10 to 60% of itself, and typically moves a centre by 0.1 eV, or by 0.3 for an early metal's d and 0.7 for a metal's p."}, "notes": ["Our DFT code projects the states on free atoms' orbitals, made orthogonal by Löwdin's method, and our own script averages over energy, so counts and shares are approximate.", "A shell's centre is the mean energy of the middle 80% of its filled states, over all its element's atoms, and its marks are the means around their 10% and 90% points. Its count includes its share of the bonds, so a formally empty shell has one too.", "Energies are from the Fermi level, and states are counted down to −12 eV. A shell may have gaps between its marks, so its centre is a mean and needn't be a level. Weight in a distant band can pull a mark far out, and the centre too.", "Densities of states are of both spins, and are converged to about 5%, except beside narrow peaks and in dips. Those at the Fermi level are averaged over about 0.1 eV, so beside a steep edge they take in its tail.", "The rest of the states lies in shells that aren't named, such as most elements' outer s, or in no orbital, as between the atoms. Most metals' empty p shells aren't projected on, so their neighbours' counts and shares take in part of that weight.", "The remaining notes are on the crystal's structure and ground state.", "r²SCAN can give a metal moments that are too large, or that the real one lacks, and can choose the wrong order."], "caution": "The crystal's structure or ground state is in some doubt; see the notes after the results.", "values": {"filled_shells": {"Ni 3d": {"electrons_per_atom": 8.9, "centre_eV": -1.82, "lower_mark_eV": -4.0, "upper_mark_eV": -0.5}, "Cu 3d": {"electrons_per_atom": 9.8, "centre_eV": -3.07, "lower_mark_eV": -4.5, "upper_mark_eV": -1.4}}, "states_at_the_fermi_level_per_eV_per_atom": 1.07, "mean_states_per_eV_per_atom_in_ranges_from_the_fermi_level": {"−1.5 to 0 eV": 1.86, "−0.3 to 0 eV": 0.92, "0 to 0.3 eV": 0.84, "0 to 1.5 eV": 0.43}, "shares_at_the_fermi_level_percent": {"Ni 3d": 79, "Cu 3d": 11, "the rest": 10}, "states_at_the_fermi_level_per_eV_per_atom_of_its_element": {"Ni 3d": 1.7, "Cu 3d": 0.23}}, "structure": {"origin_choice": 2, "cell": {"a": 3.544, "c": 6.956}, "sites": [["Ni", "4a", 0, 0.75, 0.125], ["Cu", "4b", 0, 0.25, 0.375]], "relaxed_in": "r²SCAN", "starting_structure": "a calculated one from the Alexandria database"}, "ground_state": {"method": "r²SCAN", "program": "our DFT code", "energy_above_hull_meV_per_atom": 62, "magnetic_order": "ferromagnetic", "kind_of_order_is_decided_in_this_method": false}, "notes_on_the_results": {"notes": ["Within 1.5 eV of the Fermi level the density of states, per eV and atom and averaged over about 0.1 eV, is highest (2.94) at −0.85 eV. Within 1.5 eV of the Fermi level it is lowest (0.28) at the upper end of that range.", "The remaining notes are on the crystal's structure and ground state.", "Another structure of this formula, one from the Materials Project in space group R-3m, lies 23 meV per atom below the crystal.", "The magnetic order is undecided, since the lowest states are too close to rank with confidence."]}, "run_times": {"this_property": ["Our DFT code, r²SCAN single point with density of states (4 atoms, 11×11×11 k-mesh, 21×21×21 k-mesh for the density of states, spin-polarised): 29 s on 16 vCPUs (AMD EPYC)."]}}